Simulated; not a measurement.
{"formula": "Ti4Nb4Pt", "space_group": "Fmmm", "property": "orbital make-up of the electronic states", "method": {"name": "r²SCAN, with Löwdin's projections of the states", "program": "our DFT code", "known_error": "In our tests on 61 crystals, our DFT code and VASP agreed within 0.05 eV on a centre and 1 point on a share nine times in ten, but another choice of orbitals often changes a share by 10 to 60% of itself, and typically moves a centre by 0.1 eV, or by 0.3 for an early metal's d and 0.7 for a metal's p."}, "notes": ["Our DFT code projects the states on free atoms' orbitals, made orthogonal by Löwdin's method, and our own script averages over energy, so counts and shares are approximate.", "A shell's centre is the mean energy of the middle 80% of its filled states, over all its element's atoms, and its marks are the means around their 10% and 90% points. Its count includes its share of the bonds, so a formally empty shell has one too.", "Energies are from the Fermi level, and states are counted down to −12 eV, or −17 for Ti 3d and Nb 4d. A shell may have gaps between its marks, so its centre is a mean and needn't be a level. Weight in a distant band can pull a mark far out, and the centre too.", "Densities of states are of both spins, and are converged to about 5%, except beside narrow peaks and in dips. Those at the Fermi level are averaged over about 0.1 eV, so beside a steep edge they take in its tail.", "The rest of the states lies in shells that aren't named, such as most elements' outer s, or in no orbital, as between the atoms. Most metals' empty p shells aren't projected on, so their neighbours' counts and shares take in part of that weight.", "These states are calculated without spin–orbit coupling, which would split Pt 5d."], "caution": "The crystal's structure or ground state is in some doubt; see the notes after the results.", "structure": {"cell": {"a": 4.483, "b": 9.788, "c": 14.074}, "sites": [["Ti", "8h", 0, 0.3372, 0], ["Ti", "8i", 0, 0, 0.3284], ["Nb", "16m", 0, 0.1694, 0.1642], ["Pt", "4a", 0, 0, 0]], "relaxed_in": "r²SCAN", "starting_structure": "a calculated one from the Alexandria database"}, "values": {"filled_shells": {"Ti 3d": {"electrons_per_atom": 2.8, "centre_eV": -1.4, "lower_mark_eV": -3.6, "upper_mark_eV": -0.3}, "Nb 4d": {"electrons_per_atom": 4.4, "centre_eV": -1.76, "lower_mark_eV": -3.6, "upper_mark_eV": -0.5}, "Pt 5d": {"electrons_per_atom": 8.8, "centre_eV": -4.4, "lower_mark_eV": -4.8, "upper_mark_eV": -2.9}}, "states_at_the_fermi_level_per_eV_per_atom": 1.0, "mean_states_per_eV_per_atom_in_ranges_from_the_fermi_level": {"−1.5 to 0 eV": 1.26, "−0.3 to 0 eV": 1.07, "0 to 0.3 eV": 0.98, "0 to 1.5 eV": 1.03}, "shares_at_the_fermi_level_percent": {"Ti 3d": 49, "Nb 4d": 34, "Pt 5d": 2, "the rest": 14}, "states_at_the_fermi_level_per_eV_per_atom_of_its_element": {"Ti 3d": 1.11, "Nb 4d": 0.77, "Pt 5d": 0.22}}, "ground_state": {"method": "r²SCAN", "program": "our DFT code", "energy_above_hull_meV_per_atom": 91, "magnetic_order": "antiferromagnetic"}, "notes_on_the_results": {"notes": ["Within 1.5 eV of the Fermi level the density of states, per eV and atom and averaged over about 0.1 eV, is highest (1.48) at −1.00 eV. Within 1.5 eV of the Fermi level it is lowest (0.81) at the upper end of that range.", "The remaining notes are on the crystal's structure and ground state.", "DFT often gives a metal weak moments that the real one lacks, so this one's may not be real."]}, "run_times": {"this_property": ["Our DFT code, r²SCAN single point with density of states, 2 runs (18 atoms, 243 k-points, 1,280-point k-mesh for the density of states, spin-polarised): 2.5 to 3.2 min each on 16 vCPUs (Intel Xeon)."]}}